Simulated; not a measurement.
{"formula": "La6AlTe2", "space_group": "P-62m", "property": "Bader charges", "method": {"name": "r²SCAN+rVV10, with Bader's analysis of the density", "program": "our DFT code", "known_error": "In our tests on over 100 crystals, our DFT code's and VASP's mean charges of an element differed by 0.01 e in the median, and by about 0.3 e at most, in perchlorates, where our DFT code's match a calculation with all the electrons."}, "notes": ["Sites are numbered by element in the order of the structure's list, and are given only where an element's atoms differ by 0.05 e or more.", "A Bader charge is not an oxidation state: in a salt it's usually smaller, and in an alloy it also counts how the atoms share the space.", "Our own script averages the atoms' charges, and gives any maximum of the density on a bond between two like atoms of a non-metal or metalloid to those atoms.", "The values leave out spin–orbit coupling.", "The remaining notes are on the crystal's structure and ground state.", "r²SCAN+rVV10 can give a metal moments that are too large, or that the real one lacks, and can choose the wrong order."], "caution": "Some of these results are doubtful; see the notes after them.", "values": {"mean_charges_e": null}, "structure": {"cell": {"a": 8.693, "c": 4.423}, "sites": [["La", "3f", 0.4215, 0, 0], ["La", "3g", 0.7498, 0, 0.5], ["Al", "1a", 0, 0, 0], ["Te", "2d", "1/3", "2/3", 0.5]], "relaxed_in": "r²SCAN+rVV10", "starting_structure": "a calculated one from the Alexandria database"}, "ground_state": {"method": "r²SCAN+rVV10", "program": "our DFT code", "energy_above_hull_meV_per_atom": 35, "magnetic_order": "ferrimagnetic", "kind_of_order_is_decided_in_this_method": false}, "notes_on_the_results": {"notes": ["A run for this analysis departs from the ground state's: a moment differs by 0.23 μB. So one of the two isn't converged, or they are in different states. For that reason its figures, which follow, don't count as the crystal's values.", "Bader charges, in e, as each element's mean: La +0.79, Al −1.58 and Te −1.57.", "Where an element's atoms differ, their charges by site are: La1 +0.77 to +0.86 and La2 +0.74.", "The atoms' regions have mean volumes, in Å³, of: La 29.9, Al 32.5 and Te 38.9.", "The remaining notes are on the crystal's structure and ground state.", "The magnetic order is undecided, since the lowest states are too close to rank with confidence.", "In its magnetic order, a distortion strains the crystal by up to 0.3% and shifts atoms by up to 0.05 Å, which is averaged out in the structure that is given."]}, "run_times": {"this_property": ["Our DFT code, r²SCAN+rVV10 single point with Bader charges (9 atoms, 396 k-points, spin-polarised): 1.8 min on 16 vCPUs (Intel Xeon)."]}}